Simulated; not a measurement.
{"formula": "NiOF3", "space_group": "P-1", "property": "band gap and magnetic moments under pressure", "method": {"name": "r²SCAN+U+rVV10 (U = 2.4 eV on Ni), from cells of slightly less and more volume with the shape and atoms relaxed, at 0 K", "program": "dft", "known_error": "In our tests of r²SCAN on nine mostly stiff crystals without moments, the gap's dE/d ln V was on average 1.0 eV from the measured one and its dE/dP 7 meV per GPa, though a soft crystal's error per GPa can be many times that, and those tests say nothing of a magnet's slopes."}, "notes": ["Its molecules, chains or layers are only weakly bound to one another, so the modulus, and any slope per GPa, is rough.", "The remaining notes are on the crystal's structure and ground state.", "In our tests on five chlorides and bromides, the gap in r²SCAN with a U was up to 1.5 eV too narrow. We have tested no fluoride, whose gap may be several eV too narrow.", "r²SCAN+U+rVV10 can choose the wrong magnetic order, or give one to a crystal that really has none.", "With a U, an order of the d orbitals can distort a crystal far more than it really does."], "caution": "Some of these results are doubtful; see the notes after them.", "structure": {"cell": {"a": 5.865, "b": 6.042, "c": 6.874, "alpha": 89.02, "beta": 78.12, "gamma": 80.23}, "sites": [["Ni", "2i", 0.0829, 0.1134, 0.1602], ["Ni", "2i", 0.0983, 0.606, 0.1662], ["O", "2i", 0.4292, 0.7828, 0.5442], ["O", "2i", 0.4506, 0.2914, 0.6023], ["F", "2i", 0.0256, 0.1111, 0.6799], ["F", "2i", 0.0377, 0.6232, 0.669], ["F", "2i", 0.183, 0.3333, 0.9746], ["F", "2i", 0.1836, 0.8456, 0.9508], ["F", "2i", 0.3503, 0.0627, 0.2356], ["F", "2i", 0.3924, 0.5459, 0.2442]], "relaxed_in": "r²SCAN+U+rVV10 (U = 2.4 eV on Ni)", "starting_structure": "a calculated one from the Alexandria database"}, "values": {"gap_slope_with_pressure_meV_per_GPa": -8.4, "gap_slope_with_log_volume_eV": 0.19, "least_direct_gap_slope_with_log_volume_eV": 0.49, "log_moment_slope_with_log_volume": 0.18, "hydrostatic_bulk_modulus_GPa": 23.0}, "ground_state": {"method": "r²SCAN+U+rVV10", "program": "dft", "energy_above_hull_meV_per_atom": 76, "band_gap_eV": 1.13, "magnetic_order": "antiferromagnetic"}, "notes_on_the_results": {"notes": ["With 2% less and more volume (steps of 0.02 in ln V), and the shape and atoms relaxed, in the same magnetic order, the pressure changes by +0.51 and −0.41 GPa, which is a bulk modulus of 23.0 GPa. Each 1% of volume changes a by 0.57%, b by 0.04% and c by 0.28%, and the angles too.", "The r²SCAN+U+rVV10 gap changes by −4 meV when squeezed and by +3 meV when stretched, so dE/d ln V is 0.19 eV and dE/dP is −8.4 meV per GPa.", "The least direct gap changes by −11 meV when squeezed and by +9 meV when stretched, so its dE/d ln V is 0.49 eV and its dE/dP is −21.4 meV per GPa.", "The integral of the spin density's size, which is 0.46 μB per atom, changes by −0.36% when squeezed and by +0.36% when stretched, so d ln m/d ln V is 0.18.", "A slope of under 1 eV in the volume is within the method's error, so even its sign is unsure.", "The remaining notes are on the crystal's structure and ground state.", "The crystal's relaxation began in space group C2/m with 10 atoms in the primitive cell, and didn't keep that symmetry.", "Against the structure on which the magnetic orders were first compared, the lowest one's relaxation strains the crystal by up to 5.0% and shifts atoms by up to 0.28 Å."]}, "run_times": {"this_property": ["r²SCAN+U+rVV10 relaxation in a fixed cell, 11 runs (40 atoms, 96 k-points, spin-polarised): from 85 s (1 step) to 7.8 min (10 steps) on 16 vCPUs, summing to 48 min.", "r²SCAN+U+rVV10 single point with band energies, 3 runs (40 atoms, 96 k-points, spin-polarised): from 56 s (bands at 50 k-points) to 2.7 min (bands at 51 k-points) on 16 vCPUs, summing to 4.6 min.", "Together these used 14 vCPU-hours."]}}